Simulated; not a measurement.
{"formula": "MgV5O10", "space_group": "P1", "property": "a calculation that gave no result", "of": {"calculation": "a fit to the energies of spin orders", "settings": {"transition": "Curie"}}, "method": {"name": "a fit to the energies of spin orders, for the crystal as relaxed in r²SCAN+U (U = 1 eV on V)", "program": "The DFT code for the ground state"}, "notes": ["The remaining notes are on the crystal's structure and ground state.", "In our tests on oxides, the gap in r²SCAN with a U missed measured ones by 0.5 eV on average, and was about as often too wide as too narrow.", "r²SCAN+U can choose the wrong magnetic order, or give one to a crystal that really has none."], "caution": "The crystal's structure or ground state is in some doubt; see the notes after the results.", "structure": {"cell": {"a": 5.316, "b": 5.504, "c": 7.335, "alpha": 78.3, "beta": 69.64, "gamma": 61.1}, "sites": [["Mg", "1a", 0, 0, 0], ["V", "1a", 0.0191, 0.5008, 0.2272], ["V", "1a", 0.2386, 0.4867, 0.7953], ["V", "1a", 0.3322, 0.0236, 0.5904], ["V", "1a", 0.6086, 0.5489, 0.0036], ["V", "1a", 0.9193, -0.0117, 0.4194], ["O", "1a", 0.1071, 0.7933, 0.597], ["O", "1a", 0.1398, 0.2174, 0.4094], ["O", "1a", 0.2136, 0.738, 0.1987], ["O", "1a", 0.4001, 0.3196, 0.9875], ["O", "1a", 0.4027, 0.7655, 0.8078], ["O", "1a", 0.5335, 0.2205, 0.5964], ["O", "1a", 0.7129, 0.7998, 0.4122], ["O", "1a", 0.8109, 0.284, 0.2011], ["O", "1a", 0.8707, 0.7199, 0.0015], ["O", "1a", 1.002, 0.3113, 0.8047]], "relaxed_in": "r²SCAN+U (U = 1 eV on V)", "starting_structure": "a calculated one from the Materials Project"}, "ground_state": {"method": "r²SCAN+U", "program": "dft", "energy_above_hull_meV_per_atom": 91, "magnetic_order": "ferromagnetic"}, "notes_on_the_results": {"notes": ["The calculation in r²SCAN+U (U = 1 eV on V) gave no ordering temperature. The couplings were to be fitted to the energies of collinear orders. 13 runs were made, in cells of up to 32 atoms, of which 6 are left out, for moments that changed their sizes or directions. The k-meshes have 60 to 120 points. That leaves too few to fix the couplings, so there are no values. Spins that turn over or change size with their order don't follow a Heisenberg model.", "The remaining notes are on the crystal's structure and ground state.", "Another structure of this formula, one from the Materials Project in space group P1 too but with its atoms arranged differently, lies 14 meV per atom below the crystal."]}, "run_times": {"this_calculation": ["r²SCAN+U single point, 13 runs (spin-polarised): from 19 s (16 atoms, 120 k-points) to 74 s (32 atoms, 60 k-points) on 16 vCPUs (AMD EPYC), summing to 8.6 min."]}}